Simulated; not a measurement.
{"material": "amorphous SiO₂/largely crystalline HfO₂ with an oxide layer of Sr, at 3.6×10¹⁴ cations/cm²", "family": "thinner and thicker dipole layers between amorphous silica and largely crystalline hafnia", "design": {"dopant": "Sr", "codopant": null, "share": 50, "cations": 4}, "added_cations_1e14_per_cm2": {"Sr": 3.63}, "method": "Learned potentials made this structure. NEP89 quenched the two films, and PET-MAD relaxed them, and then, with every mass set to 25 u, melted the middle of the stack at 5000 K, held it at 3200 K for 4.5 ps, cooled it to 1400 K in 9 ps and then to 100 K, and relaxed it. r²SCAN at 500 eV (PAW, Γ point, dipole correction) then relaxed it for up to 12 steps, towards 0.12 eV/Å. Atoms tagged 0 stayed where the potentials put them, and those tagged 2 moved as one body. The undoped stacks' and crystalline oxides' values were calculated beforehand in the DFT code, with the same PAW files. A threshold shift is the vacuum step of a blank, which is the same stack with a layer of HfO₂, less this stack's. The blank's layer has as many cations as this one. What HSE06 adds to the blank is taken from a blank with eight. No cell was tested for whether bonds still join the silica to the hafnia.", "check_against_measurements": "At this dose the method failed its check. With La, Al and Y, mean shifts from the blank were 0.165 V off, where predicting no shift gives 0.166, though the three came out in the measured order. From the stack with no layer, which wasn't the check's zero, they were 0.05 V off. The measured values were interpolated or scaled from other doses, and the other elements and quantities are unchecked at this one. Measured with Sr alone, in other stacks: the most negative of five caps of unknown dose (Kirsch et al., Applied Physics Letters, 2008), whose shifts were 0.25 to 0.6 V in size (Sivasubramani et al., VLSI Symposium 2007).", "limits": "There is no silicon channel, gate metal or fixed charge, and the layer was put at the interface by hand. The potentials have no explicit long-range electrostatics. PET-MAD's energies favour large dipoles more than r²SCAN's do, so it probably exaggerates differences between layers. The slab's free faces can set its gap. The melt's height is fixed by an assumed volume for each oxide, which the added thickness mostly repeats.", "note": "This is one small glass. Its step scatters from glass to glass by 0.6 to 1.2 V, depending on the layer, so only the mean of many is a prediction. A state's shares are as the DFT code divides it among the atoms, and another division would give other shares.", "zero_of_the_shifts": "The blank only adds HfO₂ to HfO₂, which should shift nothing, yet its vacuum step lies 0.21 ± 0.05 V from that of the stack with no layer, for an unknown cause. So the zero of these shifts is unsure by about that much, and those from the blank were mostly more negative than the measured ones.", "threshold_shift_of_all_cells_V": {"mean": -0.639, "standard_error": 0.076, "cells": 128, "mean_from_the_stack_with_no_layer": -0.425}, "r2SCAN": {"vacuum_step_hafnia_less_silica_eV": -1.103, "slab_gap_eV": 4.034, "highest_filled_state_shares": {"O": 0.96, "Si": 0.04, "Hf": 0.0, "Sr": 0.01}, "lowest_empty_state_shares": {"O": 0.55, "Si": 0.04, "Hf": 0.18, "Sr": 0.23}, "threshold_shift_V": -0.069, "largest_force_left_eV_per_angstrom": 0.113, "dopants": {"Sr": {"effective_coordination_number": 4.89, "oxygen_bond_angstrom": 2.496, "share_of_its_oxygens_on_Si": 0.61, "share_of_its_oxygens_on_Hf": 0.56}}, "Si_O_Si_bridges": 44, "oxygens_on_one_Si": 9, "O_O_bonds": 0}, "structure_from_the_learned_potentials": {"cell_angstrom": [10.5, 10.5, 28.0], "elements": "O Si O Si O O O Si O O Si Si O O Si Si O Si O Si O O O O O O Si O O Si Si O Si O O O O O O O O O Si O Si Si Si Si O O O O O O O O Si Si O O O O Si Si O O Si O O O O Si O O Hf O Hf O O O O O O O Hf Hf O Hf O O O O O O O O O O O Hf O Hf O O O Hf Hf O Hf O Hf O O O O Hf O O O O O Hf Hf Hf O Hf O Hf O O O O O Hf Hf O Hf Hf Hf O Hf O Hf O O O O O Sr Sr Sr Sr", "tags": "10011010111001110001011000111001110010000001100101111000100010110011111012112111111111122212211122222221211122212221212122211111222121122221112211111111", "positions_angstrom": [[2.847, 4.802, 11.855], [8.084, 5.656, 6.664], [2.458, 1.23, 7.86], [0.345, 1.668, 12.075], [4.129, 6.115, 9.976], [4.621, 7.228, 5.569], [2.446, 3.098, 9.901], [8.967, 0.831, 7.248], [3.94, 7.227, 12.298], [5.816, 8.325, 10.687], [2.877, 3.239, 11.444], [7.81, 8.662, 6.865], [7.625, 8.585, 8.498], [8.033, 6.457, 10.676], [3.141, 6.281, 11.254], [6.664, 9.274, 9.664], [8.011, 5.58, 8.292], [2.859, 3.557, 5.831], [8.404, 7.239, 6.337], [7.198, 5.569, 11.799], [5.014, 1.647, 7.307], [4.028, 1.11, 14.601], [10.481, 3.264, 12.557], [6.356, 9.006, 6.233], [0.539, 3.223, 8.028], [4.599, 8.04, 8.032], [5.911, 2.853, 11.16], [9.551, 4.482, 10.421], [6.515, 6.784, 12.678], [5.016, 5.669, 5.983], [3.93, 6.607, 8.458], [8.07, 10.398, 13.283], [1.228, 7.405, 9.275], [10.455, 6.018, 12.494], [9.648, 1.973, 6.3], [4.716, 5.544, 7.561], [0.972, 0.634, 10.782], [10.43, 6.488, 9.016], [6.643, 5.344, 5.899], [5.637, 10.237, 8.822], [2.336, 6.854, 8.216], [2.965, 3.714, 7.442], [6.07, 1.26, 8.454], [6.164, 4.455, 11.227], [5.417, 7.955, 12.253], [10.417, 3.417, 6.51], [4.815, 8.59, 6.503], [2.976, 1.349, 15.754], [9.85, 0.458, 8.543], [9.628, 9.242, 10.784], [9.287, 1.467, 11.453], [8.23, 4.732, 12.703], [1.853, 7.123, 10.764], [3.967, 4.629, 5.236], [7.546, 1.38, 7.806], [0.984, 8.976, 9.108], [7.97, 0.686, 11.889], [3.644, 0.997, 6.718], [3.87, 9.921, 6.288], [9.304, 4.615, 6.279], [6.004, 2.341, 9.647], [1.226, 3.705, 5.527], [9.057, 5.758, 9.544], [9.796, 4.641, 12.088], [8.76, 9.914, 6.46], [3.258, 1.998, 5.471], [0.024, 10.128, 9.82], [5.275, 9.214, 13.215], [4.378, 2.599, 11.664], [6.791, 1.907, 12.159], [2.044, 2.171, 12.297], [2.073, 2.758, 8.395], [10.171, 10.295, 16.678], [3.239, 9.085, 20.942], [8.425, 3.616, 17.286], [8.473, 5.158, 18.78], [1.487, 7.97, 21.228], [1.474, 7.734, 19.103], [3.584, 2.198, 17.048], [4.943, 2.412, 19.148], [1.622, 2.261, 15.548], [1.471, 5.22, 18.86], [3.265, 4.764, 17.104], [2.93, 7.657, 17.006], [3.284, 0.968, 18.717], [3.277, 6.389, 18.605], [7.07, 10.269, 16.781], [10.238, 0.058, 22.33], [8.486, 4.155, 22.757], [4.985, 4.154, 22.764], [10.31, 2.354, 17.271], [8.489, 1.349, 22.706], [1.49, 9.409, 22.754], [4.972, 7.618, 19.003], [6.563, 2.36, 17.114], [1.611, 2.471, 19.045], [10.237, 9.085, 20.941], [8.486, 9.407, 22.756], [4.987, 6.598, 22.707], [3.239, 5.305, 22.333], [10.234, 1.308, 20.746], [3.239, 0.054, 22.333], [1.484, 6.599, 22.699], [8.438, 2.416, 18.994], [1.483, 1.35, 22.703], [10.207, 1.002, 18.706], [10.184, 6.254, 18.611], [1.455, 10.383, 18.822], [6.738, 0.056, 22.333], [3.24, 3.835, 20.942], [8.486, 2.719, 21.231], [8.496, 7.698, 19.1], [6.733, 3.836, 20.943], [3.239, 1.308, 20.751], [4.988, 9.406, 22.76], [1.454, 3.766, 17.453], [6.732, 6.559, 20.751], [0.341, 0.773, 13.51], [6.735, 9.087, 20.941], [4.926, 10.418, 18.485], [10.237, 6.557, 20.746], [8.486, 7.97, 21.23], [6.736, 5.304, 22.335], [1.41, 8.878, 17.414], [6.683, 4.832, 17.048], [10.243, 1.394, 15.31], [7.024, 7.58, 17.002], [8.47, 8.906, 17.41], [1.49, 4.157, 22.756], [3.238, 6.558, 20.749], [4.991, 1.349, 22.709], [4.994, 5.156, 18.966], [8.489, 6.596, 22.7], [5.028, 3.75, 17.591], [6.726, 6.353, 18.59], [10.238, 3.833, 20.941], [4.987, 7.968, 21.232], [1.489, 2.719, 21.229], [10.238, 5.305, 22.33], [10.226, 7.738, 17.125], [6.704, 0.942, 18.531], [8.532, 10.354, 18.868], [4.986, 2.718, 21.233], [6.736, 1.31, 20.749], [7.334, 10.383, 10.628], [2.66, 10.424, 16.542], [10.248, 4.813, 17.031], [8.66, 2.53, 15.406], [9.222, 8.052, 12.615], [5.004, 8.853, 16.496], [3.351, 0.123, 12.422], [6.594, 1.213, 14.686]]}, "structure_after_r2SCAN": {"cell_angstrom": [10.5, 10.5, 28.0], "elements": "O Si O Si O O O Si O O Si Si O O Si Si O Si O Si O O O O O O Si O O Si Si O Si O O O O O O O O O Si O Si Si Si Si O O O O O O O O Si Si O O O O Si Si O O Si O O O O Si O O Hf O Hf O O O O O O O Hf Hf O Hf O O O O O O O O O O O Hf O Hf O O O Hf Hf O Hf O Hf O O O O Hf O O O O O Hf Hf Hf O Hf O Hf O O O O O Hf Hf O Hf Hf Hf O Hf O Hf O O O O O Sr Sr Sr Sr", "tags": "10011010111001110001011000111001110010000001100101111000100010110011111012112111111111122212211122222221211122212221212122211111222121122221112211111111", "positions_angstrom": [[2.873, 4.858, 11.885], [8.084, 5.656, 6.664], [2.458, 1.23, 7.86], [0.359, 1.615, 11.886], [4.104, 6.136, 9.982], [4.621, 7.228, 5.569], [2.535, 3.191, 9.851], [8.967, 0.831, 7.248], [3.903, 7.327, 12.274], [5.781, 8.298, 10.616], [2.912, 3.313, 11.405], [7.81, 8.662, 6.865], [7.625, 8.585, 8.498], [8.11, 6.51, 10.685], [3.127, 6.325, 11.261], [6.661, 9.263, 9.651], [8.011, 5.58, 8.292], [2.859, 3.557, 5.831], [8.404, 7.239, 6.337], [7.208, 5.646, 11.778], [5.014, 1.647, 7.307], [3.523, 0.972, 14.049], [10.174, 3.031, 12.679], [6.356, 9.006, 6.233], [0.539, 3.223, 8.028], [4.599, 8.04, 8.032], [5.916, 2.949, 11.073], [9.523, 4.448, 10.46], [6.475, 6.83, 12.633], [5.016, 5.669, 5.983], [3.93, 6.607, 8.458], [8.254, 10.746, 13.251], [1.225, 7.408, 9.26], [10.586, 5.797, 12.55], [9.648, 1.973, 6.3], [4.716, 5.544, 7.561], [1.059, 0.665, 10.58], [10.43, 6.488, 9.016], [6.643, 5.344, 5.899], [5.637, 10.237, 8.822], [2.336, 6.854, 8.216], [2.965, 3.714, 7.442], [6.07, 1.26, 8.454], [6.217, 4.54, 11.124], [5.412, 8.009, 12.194], [10.417, 3.417, 6.51], [4.815, 8.59, 6.503], [2.402, 1.262, 15.132], [9.85, 0.458, 8.543], [9.694, 9.251, 10.828], [9.356, 1.445, 11.091], [8.208, 4.84, 12.736], [1.822, 7.159, 10.777], [3.967, 4.629, 5.236], [7.546, 1.38, 7.806], [0.984, 8.976, 9.108], [8.044, 0.804, 11.739], [3.644, 0.997, 6.718], [3.87, 9.921, 6.288], [9.304, 4.615, 6.279], [5.938, 2.391, 9.582], [1.226, 3.705, 5.527], [9.069, 5.737, 9.553], [9.743, 4.526, 12.151], [8.76, 9.914, 6.46], [3.258, 1.998, 5.471], [0.016, 10.126, 9.786], [5.286, 9.303, 13.105], [4.413, 2.706, 11.674], [6.895, 2.019, 11.967], [1.93, 2.298, 12.129], [2.073, 2.758, 8.395], [9.599, 10.236, 16.03], [2.665, 8.978, 20.256], [7.84, 3.548, 16.608], [7.903, 5.09, 18.101], [0.913, 7.863, 20.541], [0.878, 7.635, 18.415], [3.091, 2.081, 16.393], [4.378, 2.327, 18.484], [1.083, 2.221, 15.01], [0.888, 5.131, 18.177], [2.684, 4.666, 16.437], [2.344, 7.574, 16.328], [2.71, 0.867, 18.041], [2.691, 6.281, 17.911], [6.498, 10.2, 16.184], [9.663, -0.05, 21.644], [7.912, 4.048, 22.07], [4.411, 4.047, 22.078], [9.697, 2.274, 16.582], [7.915, 1.242, 22.019], [0.915, 9.302, 22.068], [4.396, 7.526, 18.305], [5.991, 2.281, 16.47], [1.027, 2.371, 18.339], [9.662, 8.978, 20.255], [7.912, 9.3, 22.07], [4.412, 6.491, 22.02], [2.664, 5.198, 21.646], [9.66, 1.201, 20.059], [2.665, -0.053, 21.647], [0.91, 6.492, 22.013], [7.867, 2.325, 18.326], [0.909, 1.243, 22.016], [9.638, 0.915, 18.019], [9.616, 6.169, 17.906], [0.877, 10.28, 18.178], [6.163, -0.052, 21.646], [2.665, 3.728, 20.255], [7.911, 2.612, 20.544], [7.938, 7.612, 18.42], [6.159, 3.729, 20.257], [2.665, 1.201, 20.064], [4.413, 9.299, 22.073], [0.858, 3.678, 16.747], [6.158, 6.452, 20.064], [0.403, 0.538, 13.14], [6.16, 8.98, 20.254], [4.36, 10.33, 17.868], [9.662, 6.45, 20.06], [7.912, 7.863, 20.544], [6.161, 5.197, 21.648], [0.835, 8.8, 16.756], [6.09, 4.765, 16.374], [9.626, 1.365, 14.626], [6.479, 7.507, 16.325], [7.909, 8.839, 16.766], [0.916, 4.05, 22.07], [2.664, 6.451, 20.062], [4.416, 1.242, 22.022], [4.413, 5.071, 18.3], [7.914, 6.489, 22.014], [4.448, 3.668, 16.928], [6.151, 6.263, 17.896], [9.664, 3.726, 20.255], [4.413, 7.861, 20.545], [0.914, 2.612, 20.543], [9.664, 5.198, 21.643], [9.654, 7.662, 16.391], [6.135, 0.867, 17.9], [7.973, 10.263, 18.238], [4.412, 2.611, 20.547], [6.161, 1.203, 20.062], [7.324, 10.32, 10.68], [2.092, 10.343, 15.926], [9.673, 4.747, 16.337], [8.056, 2.57, 14.784], [9.518, 7.91, 12.627], [4.449, 8.785, 15.899], [3.004, -0.073, 12.026], [6.062, 1.129, 14.236]]}, "run_times": ["melt and quench of 2 cells with the learned potential PET-MAD, 64 runs (152 atoms): 2,214 to 6,472 s each on 4 vCPUs (AMD EPYC, Intel Xeon).", "r²SCAN relaxation, 128 runs (152 atoms): 79 to 532 s each on 16 vCPUs (AMD EPYC, Intel Xeon).", "HSE06 single point, 4 runs (152 atoms): 392 to 471 s each on 16 vCPUs (AMD EPYC)."]}